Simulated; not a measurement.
{"formula": "Cs3SrPu2Br9", "space_group": "P-3m1", "property": "magnetic ground state among collinear orders", "method": {"name": "r²SCAN+rVV10", "program": "dft", "known_error": "On compounds of Ce, Yb and the actinides in our tests, it told rightly whether a magnet has a net moment or is an antiferromagnet in 29 of 41, and gave moments to 30 of 43 that have no magnetic order."}, "notes": ["The moments are spins alone, and a site's is that within a sphere whose radius is about 0.4 of its atom's shortest bond.", "The values with spin–orbit coupling rest on a further run, with no atom moved and the spins started along c. All the others leave it out. A small change in an actinide's spin doesn't show that the coupling matters little.", "The polarisation is averaged over about 0.1 eV.", "A partly filled 5f shell has several states in r²SCAN, and a calculation can end in one that is up to 0.1 eV per atom above the lowest, with another gap and another ranking of the magnetic orders. In our tests, r²SCAN's volumes for metals with moments on plutonium ran from 6% too small to 10% too large. In our tests, r²SCAN put plutonium's dihalides, Pu₂Cl₅ and Pu₂Br₅ 50 to 150 meV per atom below mixtures of the metal and the trihalide. That is doubtful, since a study of the phase diagram of Pu and PuCl₃ found no lower chloride (Los Alamos report LADC-5728).", "The moments on plutonium are the spins alone, without the orbital moment, which opposes the spin and is usually as large or larger. The real moments on plutonium, and their order, may be quite different, and in many such metals they vanish. With five 5f electrons plutonium's real moment is about 1 μB at most, and with six it is zero, so a larger spin here doesn't mean a larger real moment.", "Without a U, r²SCAN+rVV10 can turn an insulating oxide or halide with moments into a metal.", "r²SCAN+rVV10 can give a metal moments that are too large, or that the real one lacks, and can choose the wrong order."], "caution": "Some of these results are doubtful; see the notes after them.", "structure": {"cell": {"a": 8.334, "c": 10.153}, "sites": [["Cs", "1a", 0, 0, 0], ["Cs", "2d", "1/3", "2/3", 0.329], ["Sr", "1b", 0, 0, 0.5], ["Pu", "2d", "1/3", "2/3", 0.8347], ["Br", "3e", 0.5, 0, 0], ["Br", "6i", 0.1664, 0.8336, 0.6692]], "relaxed_in": "r²SCAN+rVV10", "starting_structure": "a calculated one from the Alexandria database"}, "values": {"magnetic_order": "ferromagnetic", "kind_of_order_is_decided_in_this_method": false, "net_moment_μB_per_formula_unit": 12.0, "magnetisation_T": 0.23, "site_moments_μB": {"Pu": 5.49}, "spin_polarisation_at_fermi_level_percent": 91, "with_spin_orbit": {"sizes_of_spin_moments_μB": {"Pu": 5.29}, "net_spin_moment_μB_per_formula_unit": 11.67}, "without_it_on_the_same_k_points": {"sizes_of_spin_moments_μB": {"Pu": 5.48}, "net_spin_moment_μB_per_formula_unit": 12.0}, "list_of_orders": [{"order": "parallel spins", "energy_meV_per_magnetic_atom": 0}, {"order": "spins opposed in none of the Pu–Pu pairs at 5.87 Å and all at 8.33 Å", "energy_meV_per_magnetic_atom": 1.2}, {"order": "spins opposed in 1/3 of the Pu–Pu pairs at 5.87 Å and 2/3 at 8.33 Å", "energy_meV_per_magnetic_atom": 7.6}, {"order": "spins opposed in 1/3 of the Pu–Pu pairs at 5.87 Å and 1/3 at 8.33 Å", "energy_meV_per_magnetic_atom": 8.2}, {"order": "spins opposed in all of the Pu–Pu pairs at 5.87 Å and none at 8.33 Å", "energy_meV_per_magnetic_atom": 19.4}]}, "ground_state": {"method": "r²SCAN+rVV10", "program": "dft", "energy_above_hull_meV_per_atom": 48}, "notes_on_the_results": {"notes": ["By their coarse meshes of k-points, the list's energies can be several meV off.", "The magnetic order is undecided, since the lowest states are too close to rank with confidence. One of them has opposed spins and no net moment, and the values are for another. The pairs that Br bridges at over 140° are Pu–Br–Pu at 5.87 Å (180°).", "This is the lowest state found from nine collinear starts. The list's distances and energies, per Pu, are from rougher runs with fewer k-points, on the structure relaxed from parallel spins. With the full k-points, and relaxed only where that promised a gain, the best other state lies 1.2 meV per Pu higher. The list leaves out further states, from +10.6 up.", "The minority spin has a gap of 4.94 eV, with the Fermi level within 0.05 eV of its upper edge. DFT can miss strong correlation in the 5f bands of plutonium, so the real states at the Fermi level may be quite different.", "Spin–orbit coupling takes the ground state's density of states at the Fermi level from 0.04 to 0.33 per eV per atom."]}}